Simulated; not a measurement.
{"subject": "Diffusion of Al along the Σ13 (510)[001] symmetric tilt boundary of Mo (bcc)", "series": ["Solutes and the host's own atoms diffusing along the Σ13 (510)[001] symmetric tilt boundary of Mo (bcc), in which the moving element changes", "Diffusion of Al along grain boundaries of Mo (bcc), in which the boundary changes", "Diffusion of Al along the Σ13 (510)[001] symmetric tilt boundary of metals, in which the host changes"], "method": "Plane-wave PAW r²SCAN, at a cutoff of 450 eV, with no spin–orbit coupling, zero-point energy, tunnelling or entropy. The periodic cell has 126 sites and one defect, 9.3 Å from its images. Its size is fixed, as are the atoms at its second boundary, 13.2 Å away. The perfect crystal's cell has 128 sites, and meshes that are about as dense. A learned potential proposed the defect's forms and the hops between them, some of several atoms at once, within about 4.5 Å of the boundary. An optimiser of ours then relaxed on r²SCAN's forces the forms that might be lowest, and the forms and saddles of the lowest routes, aiming at 0.03 eV/Å, on 6 k-points and with a Gaussian smearing of 0.25 eV. Those runs had no spin. It passed by those of the host's hops that the potential, corrected by the case's DFT results, put about 0.3 eV or more under their route's top. For some lesser hop it found only a path that stays under the route's top, and no saddle. Hops in which atoms pass from site to site in a ring round the cell were left out. Each relaxed hop was traced from end to end, in steps that move no atom by more than about 1 Å, so a short one may have no points but its ends and its top. No frequencies were calculated. Each energy is a single point on 30 k-points, with a search for lower electronic states, extrapolated from a smearing of 0.15 eV. There the program solves a few k-points and interpolates to the rest, and the search's trials take a coarser mesh. The other methods are such single points on r²SCAN's deciding structures, on 30 k-points, scaled to their own volume of Mo: PBEsol (300 eV, lengths × 0.9932) and RPBE (300 eV, lengths × 1.008). Lengths, charges and moments are r²SCAN's. A route is a chain of hops that carries Al on without end, at least partly along the named direction, and its migration barrier is its highest point over that defect's lowest form. A guest and its vacancy or extra atom travel together, within about half the cell's width, so routes on which they part are left out. Each activation energy counts from the lowest state in its own cell, so where the boundary binds the mover it can have a higher one than the crystal and still carry more. An activation energy adds the cost of forming that defect from the lowest state of Al in the same cell, with the host's atoms taken from or given to the perfect crystal.", "known_errors": "In random cases without a gap, a second search, twice as hard and on another potential, changed the easiest direction's value by 0.03 eV on average (2% of the mean value), and by over 0.1 eV in 4 of 32, and the other direction's by 0.02 eV on average (1% of the mean value), and by over 0.1 eV in 3 of 32. In tests, mostly of metals' grain boundaries, a new search in a cell of about twice the area changed the easiest direction's value by 0.15 eV on average (8% of the mean value), and by over 0.1 eV in 7 of 12, and the other direction's by 0.13 eV on average (6% of the mean value), and by over 0.1 eV in 3 of 11. One ordered boundary or interface at 0 K isn't a real one, which is more disordered and has many routes.", "lab_check": "This sort missed its lab check, of activation energies in metals. Differences between guests in one metal were off by 0.41 eV, or 148% of their measured size. Differences between metals' self-diffusion were off by 0.50 eV, or 54% of their measured size. Most guests' measurements are of the triple product, which includes segregation, and were compared with the route's top over the guest in the perfect crystal. The median of three of our higher-energy boundaries stood for a polycrystal. Each was taken in its easiest direction, though a real polycrystal needs the harder ones too.", "clean_boundary": {"method": "r²SCAN", "crystal": "bcc", "sigma": 13, "disorientation_deg": 22.62, "energy_J_m2": 1.951, "excess_volume_A": 0.21, "work_of_separation_J_m2": 4.9, "roomiest_hole_radius_A": 2.31, "roomiest_hole_radius_in_the_bulk_A": 1.76, "repeat_in_coincidence_cells": 1, "found_by": "A search of 3,068 trials on interatomic potentials, ranked by the learned PET-MAD, varied the grains' slide, the boundary's number of atoms and its repeat, at the crystal's composition. r²SCAN relaxed the lowest candidates, and this is the lowest of those that ended soundly, or the simplest that ties with it."}, "doubts": ["Some of these results are doubtful; see the notes after them."], "in_the_perfect_crystal": [{"defect": "Al on a site", "searched": {"PET-MAD": {"starts": 5, "forms": 1}, "r²SCAN": {"forms": 1}}, "forms": [{"form": "A", "Al": {"neighbours_A": {"Mo": [2.76, 2.76, 2.76, 2.76, 2.76, 2.76, 2.76, 2.76, 3.11, 3.11, 3.11, 3.11, 3.11, 3.11]}, "next_atom_beyond_those_A": 4.46, "Voronoi_volume_A3": 15.9, "from_the_nearest_Mo_site_A": 0.0, "Bader_charge_e": 1.03}, "over_the_lowest_form_eV": {"r²SCAN": 0.0}}], "lowest_form_over_the_lowest_state_of_Al_here_eV": {"r²SCAN": 0.0, "PBEsol": 0.0, "RPBE": 0.0}}, {"defect": "Al in place of Mo, with one Mo vacancy", "searched": {"PET-MAD": {"starts": 25, "forms": 7, "paths": 24}, "r²SCAN": {"forms": 8, "paths": 5, "further_tops_looked_at": 4}}, "forms": [{"form": "A", "Al": {"neighbours_A": {"Mo": [2.73, 2.73, 2.73, 2.78, 2.78, 2.78, 2.86, 3.03, 3.03, 3.03, 3.18, 3.18, 3.18]}, "next_atom_beyond_those_A": 4.33, "Voronoi_volume_A3": 17.6, "from_the_nearest_Mo_site_A": 0.13, "Bader_charge_e": 0.94}, "emptiest_Mo_site_before_it_was_emptied": {"neighbours_A": {"Mo": [2.73, 2.73, 2.73, 2.73, 2.73, 2.73, 2.73, 2.73, 3.15, 3.15, 3.15, 3.15, 3.15, 3.15]}, "next_atom_beyond_those_A": 4.46, "Voronoi_volume_A3": 15.6}, "nearest_atom_to_that_site_now_A": 2.6, "Al_to_that_A": 2.6, "over_the_lowest_form_eV": {"r²SCAN": 0.0}}, {"form": "B", "Al": {"neighbours_A": {"Mo": [2.76, 2.76, 2.76, 2.76, 2.76, 2.76, 2.76, 2.77, 3.11, 3.11, 3.11, 3.11, 3.11, 3.11]}, "next_atom_beyond_those_A": 4.46, "Voronoi_volume_A3": 15.9, "from_the_nearest_Mo_site_A": 0.01, "Bader_charge_e": 1.02}, "emptiest_Mo_site_before_it_was_emptied": {"neighbours_A": {"Mo": [2.73, 2.73, 2.73, 2.73, 2.73, 2.73, 2.73, 2.73, 3.15, 3.15, 3.15, 3.15, 3.15, 3.15]}, "next_atom_beyond_those_A": 4.46, "Voronoi_volume_A3": 15.6}, "nearest_atom_to_that_site_now_A": 2.7, "Al_to_that_A": 5.22, "over_the_lowest_form_eV": {"r²SCAN": 0.08}}, {"form": "C", "Al": {"neighbours_A": {"Mo": [2.75, 2.76, 2.76, 2.76, 2.76, 2.76, 2.76, 2.76, 3.1, 3.1, 3.1, 3.1, 3.11]}, "next_atom_beyond_those_A": 4.44, "Voronoi_volume_A3": 16.2, "from_the_nearest_Mo_site_A": 0.0, "Bader_charge_e": 0.92}, "emptiest_Mo_site_before_it_was_emptied": {"neighbours_A": {"Mo": [2.73, 2.73, 2.73, 2.73, 2.73, 2.73, 2.73, 2.73, 3.15, 3.15, 3.15, 3.15, 3.15, 3.15]}, "next_atom_beyond_those_A": 4.46, "Voronoi_volume_A3": 15.6}, "nearest_atom_to_that_site_now_A": 2.71, "Al_to_that_A": 3.15, "over_the_lowest_form_eV": {"r²SCAN": 0.32}}], "lowest_form_over_the_lowest_state_of_Al_here_eV": {"r²SCAN": 2.97, "PBEsol": 2.89, "RPBE": 2.67}, "main_hops": [{"hop": 1, "between_forms": ["A", "A"], "atoms_that_move_A": [["Al", 2.47]], "Al_at_the_top": {"neighbours_A": {"Mo": [2.66, 2.66, 2.66, 2.66, 2.66, 2.66]}, "next_atom_beyond_those_A": 3.39, "Voronoi_volume_A3": 19.4, "Bader_charge_e": 1.1}, "top_over_its_two_ends_eV": {"r²SCAN": [0.77, 0.77]}, "top_over_the_lowest_form_eV": {"r²SCAN": 0.77}}, {"hop": 2, "between_forms": ["A", "C"], "atoms_that_move_A": [["Mo", 2.68]], "Mo_at_the_top": {"neighbours_A": {"Mo": [2.64, 2.65, 2.66, 2.69, 2.69], "Al": [2.7]}, "next_atom_beyond_those_A": 3.28, "Voronoi_volume_A3": 19.2, "Bader_charge_e": -0.08}, "top_over_its_two_ends_eV": {"r²SCAN": [1.48, 1.16]}, "top_over_the_lowest_form_eV": {"r²SCAN": 1.48}}], "lowest_route_in_any_direction": {"hops_in_a_repeat": 5, "repeat_A": 2.74, "highest_hop": 2, "migration_barrier_eV": {"r²SCAN": 1.48, "PBEsol": 1.38, "RPBE": 1.31}}}, {"defect": "Al as an interstitial, or on a site beside an interstitial Mo atom", "not_calculated": "The learned potential put this defect's forms, and any routes that it found, over 1 eV above another's."}], "at_the_boundary": [{"defect": "Al on a site", "searched": {"PET-MAD": {"starts": 24, "forms": 8}, "r²SCAN": {"forms": 4}}, "forms": [{"form": "A", "Al": {"height_A": 1.35, "neighbours_A": {"Mo": [2.57, 2.63, 2.63, 2.65, 2.65, 2.71, 2.71, 2.82]}, "next_atom_beyond_those_A": 3.11, "Voronoi_volume_A3": 15.8, "from_the_nearest_Mo_site_A": 0.11, "Bader_charge_e": 1.22}, "over_the_lowest_form_eV": {"r²SCAN": 0.0}}, {"form": "B", "Al": {"height_A": 0.0, "neighbours_A": {"Mo": [2.65, 2.65, 2.66, 2.66, 2.73, 2.73, 2.74, 2.74, 2.94, 2.94, 3.08, 3.14, 3.14]}, "next_atom_beyond_those_A": 4.3, "Voronoi_volume_A3": 15.0, "from_the_nearest_Mo_site_A": 0.01, "Bader_charge_e": 1.24}, "over_the_lowest_form_eV": {"r²SCAN": 0.1}}], "lowest_form_over_the_lowest_state_of_Al_here_eV": {"r²SCAN": 0.0, "PBEsol": 0.0, "RPBE": 0.0}}, {"defect": "Al in place of Mo, with one Mo vacancy", "searched": {"PET-MAD": {"starts": 168, "forms": 149, "paths": 252}, "r²SCAN": {"forms": 24, "paths": 17, "further_tops_looked_at": 16}}, "forms": [{"form": "A", "Al": {"height_A": 1.39, "neighbours_A": {"Mo": [2.55, 2.57, 2.6, 2.62, 2.62, 2.64, 2.65, 2.74, 3.05, 3.07]}, "next_atom_beyond_those_A": 3.57, "Voronoi_volume_A3": 15.2, "from_the_nearest_Mo_site_A": 0.2, "Bader_charge_e": 1.22}, "emptiest_Mo_site_before_it_was_emptied": {"height_A": 1.27, "neighbours_A": {"Mo": [2.54, 2.6, 2.6, 2.67, 2.67, 2.73, 2.73, 2.96, 3.15, 3.15, 3.22, 3.3]}, "next_atom_beyond_those_A": 4.05, "Voronoi_volume_A3": 16.1}, "nearest_atom_to_that_site_now_A": 2.17, "Al_to_that_A": 3.22, "over_the_lowest_form_eV": {"r²SCAN": 0.0}}, {"form": "B", "Al": {"height_A": 1.33, "neighbours_A": {"Mo": [2.54, 2.61, 2.62, 2.64, 2.64, 2.71, 2.73, 2.79]}, "next_atom_beyond_those_A": 3.11, "Voronoi_volume_A3": 15.6, "from_the_nearest_Mo_site_A": 0.08, "Bader_charge_e": 1.24}, "emptiest_Mo_site_before_it_was_emptied": {"height_A": 1.27, "neighbours_A": {"Mo": [2.54, 2.6, 2.6, 2.67, 2.67, 2.73, 2.73, 2.96, 3.15, 3.15, 3.22, 3.3]}, "next_atom_beyond_those_A": 4.05, "Voronoi_volume_A3": 16.1}, "nearest_atom_to_that_site_now_A": 2.13, "Al_to_that_A": 4.09, "over_the_lowest_form_eV": {"r²SCAN": 0.05}}, {"form": "C", "Al": {"height_A": 1.46, "neighbours_A": {"Mo": [2.53, 2.57, 2.58, 2.59, 2.6, 2.6, 2.64, 2.7, 3.02, 3.03]}, "next_atom_beyond_those_A": 3.7, "Voronoi_volume_A3": 14.5, "from_the_nearest_Mo_site_A": 0.3, "Bader_charge_e": 1.23}, "emptiest_Mo_site_before_it_was_emptied": {"height_A": 1.27, "neighbours_A": {"Mo": [2.54, 2.6, 2.6, 2.67, 2.67, 2.73, 2.73, 2.96, 3.15, 3.15, 3.22, 3.3]}, "next_atom_beyond_those_A": 4.05, "Voronoi_volume_A3": 16.1}, "nearest_atom_to_that_site_now_A": 2.12, "Al_to_that_A": 3.28, "host_atoms_well_off_their_sites": 1, "over_the_lowest_form_eV": {"r²SCAN": 0.07}}, {"form": "D", "Al": {"height_A": 0.05, "neighbours_A": {"Mo": [2.64, 2.65, 2.67, 2.69, 2.69, 2.69, 2.73, 2.84, 2.91, 3.09, 3.12, 3.17]}, "next_atom_beyond_those_A": 4.11, "Voronoi_volume_A3": 15.8, "from_the_nearest_Mo_site_A": 0.09, "Bader_charge_e": 1.12}, "emptiest_Mo_site_before_it_was_emptied": {"height_A": 1.27, "neighbours_A": {"Mo": [2.54, 2.6, 2.6, 2.67, 2.67, 2.73, 2.73, 2.96, 3.15, 3.15, 3.22, 3.3]}, "next_atom_beyond_those_A": 4.05, "Voronoi_volume_A3": 16.1}, "nearest_atom_to_that_site_now_A": 2.17, "Al_to_that_A": 2.64, "over_the_lowest_form_eV": {"r²SCAN": 0.12}}, {"form": "E", "Al": {"height_A": 2.13, "neighbours_A": {"Mo": [2.58, 2.58, 2.67, 2.71, 2.81, 2.85, 2.87, 3.0, 3.01, 3.1, 3.17]}, "next_atom_beyond_those_A": 3.52, "Voronoi_volume_A3": 16.8, "from_the_nearest_Mo_site_A": 0.27, "Bader_charge_e": 0.97}, "emptiest_Mo_site_before_it_was_emptied": {"height_A": 1.27, "neighbours_A": {"Mo": [2.54, 2.6, 2.6, 2.67, 2.67, 2.73, 2.73, 2.96, 3.15, 3.15, 3.22, 3.3]}, "next_atom_beyond_those_A": 4.05, "Voronoi_volume_A3": 16.1}, "nearest_atom_to_that_site_now_A": 1.92, "Al_to_that_A": 4.99, "host_atoms_well_off_their_sites": 1, "over_the_lowest_form_eV": {"r²SCAN": 0.66}}, {"form": "F", "Al": {"height_A": 3.4, "neighbours_A": {"Mo": [2.71, 2.72, 2.72, 2.76, 2.78, 2.79, 2.88, 3.01, 3.03, 3.12, 3.22, 3.25, 3.4, 3.52]}, "next_atom_beyond_those_A": 4.11, "Voronoi_volume_A3": 17.1, "from_the_nearest_Mo_site_A": 0.15, "Bader_charge_e": 0.97}, "emptiest_Mo_site_before_it_was_emptied": {"height_A": 1.27, "neighbours_A": {"Mo": [2.54, 2.6, 2.6, 2.67, 2.67, 2.73, 2.73, 2.96, 3.15, 3.15, 3.22, 3.3]}, "next_atom_beyond_those_A": 4.05, "Voronoi_volume_A3": 16.1}, "nearest_atom_to_that_site_now_A": 2.04, "Al_to_that_A": 5.14, "host_atoms_well_off_their_sites": 1, "over_the_lowest_form_eV": {"r²SCAN": 0.89}}, {"form": "G", "Al": {"height_A": 1.34, "neighbours_A": {"Mo": [2.54, 2.59, 2.61, 2.64, 2.67, 2.7, 2.82, 2.99, 3.01, 3.19]}, "next_atom_beyond_those_A": 3.54, "Voronoi_volume_A3": 16.7, "from_the_nearest_Mo_site_A": 0.17, "Bader_charge_e": 1.13}, "emptiest_Mo_site_before_it_was_emptied": {"height_A": 0.0, "neighbours_A": {"Mo": [2.63, 2.63, 2.63, 2.63, 2.73, 2.73, 2.73, 2.73, 3.02, 3.02, 3.15, 3.15, 3.15]}, "next_atom_beyond_those_A": 4.29, "Voronoi_volume_A3": 15.0}, "nearest_atom_to_that_site_now_A": 2.53, "Al_to_that_A": 2.66, "over_the_lowest_form_eV": {"r²SCAN": 1.16}}, {"form": "H", "Al": {"height_A": 3.41, "neighbours_A": {"Mo": [2.72, 2.74, 2.75, 2.75, 2.77, 2.79, 2.86, 2.98, 3.03, 3.16, 3.2, 3.2]}, "next_atom_beyond_those_A": 3.6, "Voronoi_volume_A3": 18.0, "from_the_nearest_Mo_site_A": 0.17, "Bader_charge_e": 0.93}, "emptiest_Mo_site_before_it_was_emptied": {"height_A": 1.61, "neighbours_A": {"Mo": [2.63, 2.63, 2.71, 2.71, 2.81, 2.81, 2.87, 2.87, 3.04, 3.15, 3.15, 3.2, 3.21, 3.22]}, "next_atom_beyond_those_A": 4.3, "Voronoi_volume_A3": 16.0}, "nearest_atom_to_that_site_now_A": 2.49, "Al_to_that_A": 2.56, "over_the_lowest_form_eV": {"r²SCAN": 2.14}}], "lowest_form_over_the_lowest_state_of_Al_here_eV": {"r²SCAN": 1.16, "PBEsol": 1.18, "RPBE": 1.07}, "main_hops": [{"hop": 1, "between_forms": ["A", "G"], "atoms_that_move_A": [["Mo", 2.42]], "Mo_at_the_top": {"height_A": 0.72, "neighbours_A": {"Mo": [2.39, 2.47, 2.71, 2.82, 2.86, 2.97], "Al": [2.66]}, "next_atom_beyond_those_A": 3.24, "Voronoi_volume_A3": 17.9, "Bader_charge_e": -0.09}, "top_over_its_two_ends_eV": {"r²SCAN": [1.44, 0.28]}, "top_over_the_lowest_form_eV": {"r²SCAN": 1.44}}, {"hop": 2, "between_forms": ["B", "one that isn't listed"], "atoms_that_move_A": [["Mo", 2.52], ["Mo", 2.48]], "Mo_at_the_top": {"height_A": 1.35, "neighbours_A": {"Mo": [2.53, 2.55, 2.73, 2.74, 2.79, 2.87, 2.97, 3.06, 3.12]}, "next_atom_beyond_those_A": 3.45, "Voronoi_volume_A3": 18.9, "Bader_charge_e": 0.02}, "top_over_the_lowest_form_eV": {"r²SCAN": 1.46}}, {"hop": 3, "between_forms": ["D", "G"], "atoms_that_move_A": [["Al", 2.58]], "Al_at_the_top": {"height_A": 0.87, "neighbours_A": {"Mo": [2.48, 2.48, 2.7, 2.72, 2.76, 2.91, 3.02, 3.04]}, "next_atom_beyond_those_A": 3.45, "Voronoi_volume_A3": 18.3, "Bader_charge_e": 1.28}, "top_over_its_two_ends_eV": {"r²SCAN": [1.36, 0.32]}, "top_over_the_lowest_form_eV": {"r²SCAN": 1.48}}, {"hop": 4, "between_forms": ["E", "C"], "atoms_that_move_A": [["Al", 2.83], ["Mo", 2.34]], "Al_at_the_top": {"height_A": 0.29, "neighbours_A": {"Mo": [2.37, 2.44, 2.54, 2.55, 2.56, 2.6, 2.64]}, "next_atom_beyond_those_A": 3.23, "Voronoi_volume_A3": 14.9}, "top": "A saddle that converged only to 0.04 eV/Å.", "top_over_its_two_ends_eV": {"r²SCAN": [2.05, 2.64]}, "top_over_the_lowest_form_eV": {"r²SCAN": 2.71}}, {"hop": 5, "between_forms": ["one that isn't listed", "one that isn't listed"], "atoms_that_move_A": [["Mo", 2.62]], "Mo_at_the_top": {"height_A": 2.6, "neighbours_A": {"Mo": [2.57, 2.59, 2.71, 2.79, 2.82, 2.95, 3.02, 3.19, 3.25, 3.34]}, "next_atom_beyond_those_A": 3.74, "Voronoi_volume_A3": 19.6, "Bader_charge_e": 0.11}, "top_over_the_lowest_form_eV": {"r²SCAN": 3.24}}, {"hop": 6, "between_forms": ["H", "F"], "atoms_that_move_A": [["Mo", 2.92], ["Mo", 2.13]], "Mo_at_the_top": {"height_A": 1.89, "neighbours_A": {"Mo": [2.46, 2.52, 2.61], "Al": [2.56]}, "next_atom_beyond_those_A": 2.98, "Voronoi_volume_A3": 19.2, "Bader_charge_e": -0.19}, "top_over_its_two_ends_eV": {"r²SCAN": [1.1, 2.36]}, "top_over_the_lowest_form_eV": {"r²SCAN": 3.25}}], "lowest_route_along_[001]": {"hops_in_a_repeat": 10, "repeat_A": {"[001]": 3.15, "[1-50]": 0.0}, "highest_hop": 3, "migration_barrier_eV": {"r²SCAN": 1.48, "PBEsol": 1.41, "RPBE": 1.32}}, "lowest_route_along_[1-50]": {"hops_in_a_repeat": 16, "repeat_A": {"[001]": 1.58, "[1-50]": 8.03}, "highest_hop": 6, "migration_barrier_eV": {"r²SCAN": 3.25, "PBEsol": 3.15, "RPBE": 2.95}}}, {"defect": "Al as an interstitial, or on a site beside an interstitial Mo atom", "searched": {"PET-MAD": {"starts": 176, "forms": 49, "paths": 682}, "r²SCAN": {"forms": 9, "paths": 8, "further_tops_looked_at": 23}}, "forms": [{"form": "A", "Al": {"height_A": 0.02, "neighbours_A": {"Mo": [2.5, 2.51, 2.51, 2.52, 2.52, 2.52, 2.53, 2.53, 3.04]}, "next_atom_beyond_those_A": 3.9, "Voronoi_volume_A3": 13.3, "from_the_nearest_Mo_site_A": 2.25, "Bader_charge_e": 1.35}, "over_the_lowest_form_eV": {"r²SCAN": 0.0}}, {"form": "B", "Al": {"height_A": 1.41, "neighbours_A": {"Mo": [2.58, 2.64, 2.65, 2.66, 2.67, 2.7, 2.77, 2.79, 2.87, 3.01, 3.04, 3.28]}, "next_atom_beyond_those_A": 3.79, "Voronoi_volume_A3": 15.2, "from_the_nearest_Mo_site_A": 0.2, "Bader_charge_e": 1.24}, "Mo_atom_farthest_off_a_site": {"height_A": 0.1, "neighbours_A": {"Mo": [2.44, 2.47, 2.52, 2.55, 2.7, 2.8, 2.82], "Al": [2.7]}, "next_atom_beyond_those_A": 3.36, "Voronoi_volume_A3": 15.2, "from_the_nearest_Mo_site_A": 1.93}, "Al_to_that_A": 2.7, "host_atoms_well_off_their_sites": 1, "over_the_lowest_form_eV": {"r²SCAN": 0.33}}, {"form": "C", "Al": {"height_A": 1.45, "neighbours_A": {"Mo": [2.53, 2.57, 2.63, 2.65, 2.66, 2.68, 2.7, 2.81, 2.85, 3.0, 3.03]}, "next_atom_beyond_those_A": 3.32, "Voronoi_volume_A3": 14.9, "from_the_nearest_Mo_site_A": 0.29, "Bader_charge_e": 1.32}, "Mo_atom_farthest_off_a_site": {"height_A": 0.23, "neighbours_A": {"Mo": [2.39, 2.52, 2.55, 2.58, 2.64, 2.69, 2.71], "Al": [2.57]}, "next_atom_beyond_those_A": 3.22, "Voronoi_volume_A3": 14.6, "from_the_nearest_Mo_site_A": 2.01}, "Al_to_that_A": 2.57, "host_atoms_well_off_their_sites": 1, "over_the_lowest_form_eV": {"r²SCAN": 0.6}}, {"form": "D", "Al": {"height_A": 1.7, "neighbours_A": {"Mo": [2.71, 2.72, 2.74, 2.77, 2.8, 2.82, 2.82, 2.98, 2.98, 3.05, 3.13, 3.16, 3.16, 3.43]}, "next_atom_beyond_those_A": 4.34, "Voronoi_volume_A3": 16.5, "from_the_nearest_Mo_site_A": 0.09, "Bader_charge_e": 0.92}, "Mo_atom_farthest_off_a_site": {"height_A": 0.08, "neighbours_A": {"Mo": [2.44, 2.45, 2.5, 2.51, 2.73, 2.81, 2.82, 2.85]}, "next_atom_beyond_those_A": 3.29, "Voronoi_volume_A3": 15.3, "from_the_nearest_Mo_site_A": 1.95}, "Al_to_that_A": 4.59, "host_atoms_well_off_their_sites": 1, "over_the_lowest_form_eV": {"r²SCAN": 1.01}}, {"form": "E", "Al": {"height_A": 1.54, "neighbours_A": {"Mo": [2.73, 2.73, 2.8, 2.8, 2.95, 2.95, 2.96, 2.99, 2.99, 3.12, 3.12, 3.23, 3.34, 3.36]}, "next_atom_beyond_those_A": 3.58, "Voronoi_volume_A3": 17.7, "from_the_nearest_Mo_site_A": 0.2, "Bader_charge_e": 0.92}, "Mo_atom_farthest_off_a_site": {"height_A": 0.19, "neighbours_A": {"Mo": [2.45, 2.54, 2.55, 2.57, 2.57, 2.62, 2.63, 2.72]}, "next_atom_beyond_those_A": 3.15, "Voronoi_volume_A3": 14.4, "from_the_nearest_Mo_site_A": 2.07}, "Al_to_that_A": 3.58, "host_atoms_well_off_their_sites": 1, "over_the_lowest_form_eV": {"r²SCAN": 1.18}}], "lowest_form_over_the_lowest_state_of_Al_here_eV": {"r²SCAN": 0.78, "PBEsol": 0.82, "RPBE": 0.75}, "main_hops": [{"hop": 1, "between_forms": ["A", "B"], "atoms_that_move_A": [["Mo", 2.57], ["Al", 2.53], ["Mo", 0.81]], "Al_at_the_top": {"height_A": 0.64, "neighbours_A": {"Mo": [2.43, 2.46, 2.56, 2.61, 2.68, 2.8, 2.88, 3.05]}, "next_atom_beyond_those_A": 3.13, "Voronoi_volume_A3": 16.2, "Bader_charge_e": 1.48}, "top_over_its_two_ends_eV": {"r²SCAN": [1.9, 1.56]}, "top_over_the_lowest_form_eV": {"r²SCAN": 1.9}}, {"hop": 2, "between_forms": ["C", "A"], "atoms_that_move_A": [["Al", 2.57], ["Mo", 2.34]], "Al_at_the_top": {"height_A": 0.66, "neighbours_A": {"Mo": [2.43, 2.47, 2.55, 2.59, 2.67, 2.83, 2.9, 3.01]}, "next_atom_beyond_those_A": 3.17, "Voronoi_volume_A3": 16.2, "Bader_charge_e": 1.49}, "top_over_its_two_ends_eV": {"r²SCAN": [1.31, 1.9]}, "top_over_the_lowest_form_eV": {"r²SCAN": 1.9}}, {"hop": 3, "between_forms": ["E", "D"], "atoms_that_move_A": [["Mo", 3.15], ["Mo", 2.71], ["Mo", 2.55], ["Mo", 1.95]], "Mo_at_the_top": {"height_A": 0.21, "neighbours_A": {"Al": [2.41], "Mo": [2.43, 2.46, 2.49, 2.66, 2.69]}, "next_atom_beyond_those_A": 3.04, "Voronoi_volume_A3": 15.5, "Bader_charge_e": -0.55}, "top_over_its_two_ends_eV": {"r²SCAN": [3.12, 3.29]}, "top_over_the_lowest_form_eV": {"r²SCAN": 4.3}}], "lowest_route_along_[001]": {"hops_in_a_repeat": 3, "repeat_A": {"[001]": 3.15, "[1-50]": 0.0}, "highest_hop": 1, "migration_barrier_eV": {"r²SCAN": 1.9, "PBEsol": 1.77, "RPBE": 1.68}}, "lowest_route_along_[1-50]": {"hops_in_a_repeat": 6, "repeat_A": {"[001]": 1.58, "[1-50]": 8.03}, "highest_hop": 3, "migration_barrier_eV": {"r²SCAN": 4.3, "PBEsol": 4.15, "RPBE": 3.95}}}], "result": {"in the perfect crystal": {"carried_in_r²SCAN_by": "Al in place of Mo, with one Mo vacancy", "activation_energy_eV": {"r²SCAN": 4.45, "PBEsol": 4.27, "RPBE": 3.99}}, "along [001]": {"carried_in_r²SCAN_by": "Al in place of Mo, with one Mo vacancy", "activation_energy_eV": {"r²SCAN": 2.64, "PBEsol": 2.59, "RPBE": 2.39}}, "along [1-50]": {"carried_in_r²SCAN_by": "Al in place of Mo, with one Mo vacancy", "activation_energy_eV": {"r²SCAN": 4.4, "PBEsol": 4.33, "RPBE": 4.02}}, "segregation_energy_eV_negative_if_bound": {"r²SCAN": -0.3, "PBEsol": -0.25, "RPBE": -0.27}, "easiest_top_over_the_lowest_state_in_the_perfect_crystal_eV": {"r²SCAN": 2.34, "PBEsol": 2.34, "RPBE": 2.12}, "easiest_direction_less_the_perfect_crystal_eV": {"r²SCAN": -1.81, "PBEsol": -1.68, "RPBE": -1.6}, "agreement": "The methods agree on the sign. In r²SCAN, PBEsol and RPBE the activation energy is lower along the boundary. They span 0.21 eV, or 12% of the largest.", "with_the_segregation_energy_counted": {"about": "That difference plus the segregation energy is the change in the activation energy of the flux of Al, while it's dilute and in equilibrium with the perfect crystal. A strongly bound one soon fills its sites, and then gains less.", "easiest_direction_less_the_perfect_crystal_eV": {"r²SCAN": -2.11, "PBEsol": -1.93, "RPBE": -1.86}, "agreement": "The methods agree on the sign. In r²SCAN, PBEsol and RPBE that flux has a lower activation energy along the boundary. They span 0.25 eV, or 12% of the largest."}, "log10_rates": {"about": "The common logarithm of (kT/h) exp(−E/kT), per second, with that activation energy as E. The prefactor is assumed, and entropies and correlation are left out, so it may be off by a few powers of ten.", "at_100_C": {"easiest direction": {"r²SCAN": -22.8, "PBEsol": -22.1, "RPBE": -19.4, "spread": 3.4}, "perfect crystal": {"r²SCAN": -47.2, "PBEsol": -44.8, "RPBE": -41.0, "spread": 6.2}}, "at_400_C": {"easiest direction": {"r²SCAN": -6.6, "PBEsol": -6.2, "RPBE": -4.7, "spread": 1.9}, "perfect crystal": {"r²SCAN": -20.2, "PBEsol": -18.8, "RPBE": -16.7, "spread": 3.5}}}}, "structures": {"of": "Al in place of Mo, with one Mo vacancy, at the boundary, relaxed in r²SCAN", "cell_A": [[4.7262, 8.0329, 0.0], [-4.7262, 8.0329, 0.0], [0.0, 0.0, 26.3832]], "boundary_at_z_A": 13.19, "symbols": "Mo Mo Mo Mo Mo Mo Mo Mo Mo Mo Mo Mo Mo Mo Mo Mo Mo Mo Mo Mo Mo Mo Mo Mo Mo Mo Mo Mo Mo Mo Mo Mo Mo Mo Mo Mo Mo Mo Mo Mo Mo Mo Mo Mo Mo Mo Mo Mo Mo Mo Mo Mo Mo Mo Mo Mo Mo Mo Mo Mo Mo Mo Mo Mo Mo Mo Mo Mo Mo Mo Mo Mo Mo Mo Mo Mo Mo Mo Mo Mo Mo Mo Mo Mo Mo Mo Mo Mo Mo Mo Mo Mo Mo Mo Mo Mo Mo Mo Mo Mo Mo Mo Mo Mo Mo Mo Mo Mo Mo Mo Mo Mo Mo Mo Mo Mo Mo Mo Mo Mo Mo Mo Mo Mo Al", "lowest_form_A": [[0.0, 6.82, 0.0], [1.58, 1.94, 0.0], [0.0, 3.78, 1.27], [0.0, 0.58, 1.61], [0.0, 0.58, 24.78], [0.0, 3.78, 25.11], [-1.58, 14.86, 0.0], [0.0, 9.97, 0.0], [-1.58, 11.81, 1.27], [-1.58, 8.61, 1.61], [-1.58, 8.61, 24.78], [-1.58, 11.81, 25.11], [1.58, 14.86, 0.0], [3.15, 9.97, 0.0], [1.58, 11.81, 1.27], [1.58, 8.61, 1.61], [1.58, 8.61, 24.78], [1.58, 11.81, 25.11], [1.58, 5.64, 2.22], [1.57, 2.48, 3.0], [-0.0, 7.43, 3.48], [-0.0, 4.37, 4.2], [0.0, 1.25, 4.77], [1.57, 6.21, 5.36], [1.57, 3.13, 6.04], [1.57, 0.04, 6.64], [-0.01, 4.98, 7.22], [-0.0, 1.9, 7.9], [1.57, 6.86, 8.46], [1.58, 3.74, 9.14], [1.59, 0.7, 9.81], [-0.04, 5.67, 10.19], [-0.01, 2.42, 11.01], [1.58, 7.46, 11.58], [1.59, 1.12, 13.22], [0.0, 6.08, 13.18], [1.6, 4.15, 14.34], [1.6, 7.36, 14.76], [0.02, 2.33, 15.33], [0.03, 5.49, 16.12], [1.58, 0.55, 16.6], [1.59, 3.62, 17.3], [1.59, 6.74, 17.88], [0.01, 1.79, 18.48], [0.01, 4.89, 19.14], [1.58, -0.05, 19.74], [1.58, 3.04, 20.35], [1.58, 6.14, 21.01], [0.01, 1.19, 21.61], [0.0, 4.32, 22.18], [0.0, 7.39, 22.91], [1.58, 2.44, 23.39], [1.58, 5.62, 24.16], [-0.0, 13.67, 2.22], [-0.0, 10.51, 3.0], [-1.58, 15.46, 3.48], [-1.58, 12.4, 4.2], [-1.58, 9.29, 4.77], [-0.0, 14.24, 5.36], [-0.01, 11.16, 6.05], [-0.01, 8.08, 6.64], [-1.58, 13.01, 7.23], [-1.58, 9.93, 7.92], [0.0, 14.89, 8.48], [-0.01, 11.78, 9.18], [-0.01, 8.74, 9.83], [-1.54, 13.69, 10.23], [-1.52, 10.54, 11.18], [0.01, 15.51, 11.58], [0.01, 9.16, 13.18], [-1.53, 14.01, 13.1], [0.03, 12.11, 14.09], [0.01, 15.38, 14.75], [-1.55, 10.38, 15.29], [-1.56, 13.48, 16.05], [0.02, 8.58, 16.6], [0.01, 11.66, 17.23], [0.01, 14.77, 17.88], [-1.56, 9.83, 18.47], [-1.56, 12.93, 19.12], [0.01, 7.99, 19.75], [0.01, 11.08, 20.34], [0.01, 14.18, 21.02], [-1.57, 9.23, 21.61], [-1.57, 12.35, 22.18], [-1.57, 15.42, 22.9], [0.0, 10.48, 23.39], [0.0, 13.65, 24.16], [3.15, 13.67, 2.22], [3.15, 10.51, 2.99], [1.57, 15.46, 3.47], [1.57, 12.4, 4.2], [1.57, 9.29, 4.77], [3.15, 14.25, 5.37], [3.15, 11.15, 6.02], [3.15, 8.07, 6.65], [1.56, 13.02, 7.24], [1.56, 9.93, 7.92], [3.13, 14.9, 8.48], [3.13, 11.77, 9.06], [3.13, 8.74, 9.8], [1.54, 13.63, 10.27], [1.51, 10.52, 11.13], [3.14, 15.52, 11.6], [3.19, 12.3, 11.92], [3.16, 9.19, 13.22], [1.56, 14.05, 13.14], [3.17, 12.23, 14.42], [3.15, 15.41, 14.77], [1.58, 10.37, 15.31], [1.56, 13.51, 16.09], [3.16, 8.57, 16.59], [3.16, 11.66, 17.31], [3.16, 14.78, 17.88], [1.58, 9.83, 18.47], [1.58, 12.93, 19.12], [3.16, 7.98, 19.74], [3.16, 11.08, 20.36], [3.16, 14.18, 21.02], [1.58, 9.23, 21.61], [1.58, 12.35, 22.18], [1.58, 15.43, 22.9], [3.15, 10.48, 23.39], [3.15, 13.65, 24.16], [1.51, 4.39, 11.8]], "top_of_the_easiest_route_A": [[0.0, 6.82, 0.0], [1.58, 1.94, 0.0], [0.0, 3.78, 1.27], [0.0, 0.58, 1.61], [0.0, 0.58, 24.78], [0.0, 3.78, 25.11], [-1.58, 14.86, 0.0], [0.0, 9.97, 0.0], [-1.58, 11.81, 1.27], [-1.58, 8.61, 1.61], [-1.58, 8.61, 24.78], [-1.58, 11.81, 25.11], [1.58, 14.86, 0.0], [3.15, 9.97, 0.0], [1.58, 11.81, 1.27], [1.58, 8.61, 1.61], [1.58, 8.61, 24.78], [1.58, 11.81, 25.11], [1.56, 5.64, 2.21], [1.54, 2.48, 3.0], [-0.03, 7.43, 3.47], [-0.05, 4.37, 4.19], [-0.05, 1.25, 4.76], [1.51, 6.21, 5.35], [1.5, 3.13, 6.05], [1.49, 0.05, 6.62], [-0.09, 4.99, 7.22], [-0.1, 1.9, 7.9], [1.48, 6.86, 8.46], [1.45, 3.75, 9.17], [1.48, 0.68, 9.81], [-0.2, 5.68, 10.17], [-0.09, 2.52, 11.1], [1.49, 7.52, 11.61], [1.58, 1.13, 13.17], [1.88, 3.98, 14.31], [1.61, 7.36, 14.74], [0.16, 2.32, 15.35], [0.16, 5.48, 16.03], [1.7, 0.55, 16.6], [1.7, 3.61, 17.3], [1.67, 6.73, 17.88], [0.1, 1.79, 18.5], [0.09, 4.89, 19.12], [1.66, -0.05, 19.75], [1.65, 3.04, 20.36], [1.64, 6.14, 21.02], [0.05, 1.19, 21.62], [0.05, 4.32, 22.18], [0.03, 7.39, 22.91], [1.6, 2.44, 23.39], [1.59, 5.62, 24.17], [-0.02, 13.67, 2.22], [-0.03, 10.51, 2.99], [-1.61, 15.46, 3.48], [-1.63, 12.4, 4.19], [-1.63, 9.29, 4.76], [-0.07, 14.25, 5.36], [-0.08, 11.15, 6.02], [-0.08, 8.07, 6.62], [-1.67, 13.02, 7.23], [-1.68, 9.93, 7.91], [-0.11, 14.89, 8.49], [-0.13, 11.78, 9.06], [-0.12, 8.73, 9.79], [-1.76, 13.67, 10.26], [-1.78, 10.51, 11.08], [-0.06, 15.53, 11.6], [-0.19, 12.32, 11.93], [0.01, 9.17, 13.19], [-1.57, 14.13, 13.19], [0.25, 12.2, 14.41], [0.09, 15.42, 14.8], [-1.38, 10.34, 15.38], [-1.45, 13.49, 16.1], [0.12, 8.57, 16.61], [0.13, 11.66, 17.32], [0.1, 14.78, 17.9], [-1.47, 9.82, 18.49], [-1.48, 12.92, 19.14], [0.08, 7.98, 19.76], [0.08, 11.07, 20.36], [0.06, 14.18, 21.03], [-1.52, 9.22, 21.62], [-1.52, 12.35, 22.19], [-1.54, 15.42, 22.91], [0.03, 10.48, 23.4], [0.02, 13.66, 24.17], [3.13, 13.67, 2.21], [3.12, 10.51, 2.99], [1.54, 15.46, 3.46], [1.52, 12.4, 4.19], [1.52, 9.28, 4.76], [3.09, 14.24, 5.36], [3.08, 11.15, 6.02], [3.07, 8.07, 6.64], [1.48, 13.02, 7.22], [1.48, 9.93, 7.9], [3.03, 14.9, 8.45], [3.03, 11.76, 9.05], [3.06, 8.73, 9.8], [1.44, 13.66, 10.22], [1.41, 10.48, 11.02], [3.12, 15.5, 11.63], [2.91, 12.32, 11.96], [3.16, 9.22, 13.21], [1.58, 14.14, 13.2], [3.45, 12.26, 14.35], [3.29, 15.4, 14.75], [1.76, 10.37, 15.35], [1.73, 13.53, 16.12], [3.26, 8.57, 16.61], [3.27, 11.66, 17.3], [3.27, 14.77, 17.89], [1.68, 9.82, 18.49], [1.67, 12.93, 19.15], [3.23, 7.98, 19.75], [3.23, 11.07, 20.36], [3.22, 14.18, 21.02], [1.63, 9.22, 21.62], [1.63, 12.35, 22.19], [1.61, 15.42, 22.91], [3.18, 10.48, 23.39], [3.17, 13.65, 24.17], [0.82, 5.0, 12.32]]}, "notes_on_the_results": {"doubts": ["For Al in place of Mo, with one Mo vacancy, at the boundary: at its highest point along [1-50] the two sides have sheared by 0.4 Å, which one defect couldn't do to a wide boundary, so that barrier may depend on the cell's width.", "For Al as an interstitial, or on a site beside an interstitial Mo atom, at the boundary: its highest hop along [1-50] moves 4 atoms at once, by 10.4 Å in all, in a cell only 9.3 Å wide, so its barrier may depend on that width."]}, "run_times": ["search for forms and paths on the learned potential PET-MAD, 36 runs (125 to 129 atoms): 2 to 2,615 s each on 8 vCPUs (AMD EPYC, AMD EPYC 9755, Intel Xeon).", "search for forms and paths on the learned potential PET-MAD, 3 runs (125 to 127 atoms): 53 to 5,183 s each on 16 vCPUs (AMD EPYC, AMD EPYC 9755).", "force constants on the learned potential PET-MAD, from which DFT's optimiser starts, 26 runs (125 to 127 atoms): 26 to 171 s each on 8 vCPUs (AMD EPYC, AMD EPYC 9755, Intel Xeon).", "r²SCAN relaxations of forms, paths and saddles in the DFT code, 32 runs (125 to 127 atoms): 11 to 241 s each on one H100.", "r²SCAN single point, with a search for lower electronic states, in the DFT code, 30 runs (125 to 128 atoms): 33 to 55 s each on one H100.", "PBEsol stresses of the perfect crystal, for its lattice, in the DFT code (1 atoms): 5 s on 16 vCPUs (AMD EPYC).", "PBEsol single point, with a search for lower electronic states, in the DFT code, 13 runs (125 to 128 atoms): 20 to 33 s each on one H100.", "RPBE stresses of the perfect crystal, for its lattice, in the DFT code (1 atoms): 4 s on 16 vCPUs (AMD EPYC).", "RPBE single point, with a search for lower electronic states, in the DFT code, 13 runs (125 to 128 atoms): 17 to 28 s each on one H100.", "r²SCAN single point, with a search for lower electronic states, in the DFT code (126 atoms): 46 s on one H200.", "PBEsol single point, with a search for lower electronic states, in the DFT code (126 atoms): 20 s on one H200.", "RPBE single point, with a search for lower electronic states, in the DFT code (126 atoms): 19 s on one H200.", "r²SCAN relaxations of forms, paths and saddles in the DFT code, 17 runs (127 to 128 atoms): 147 to 1,316 s each on 8 vCPUs (AMD EPYC, AMD EPYC 9755, Intel Xeon).", "r²SCAN single point, with a search for lower electronic states, in the DFT code (128 atoms): 265 s on 16 vCPUs (AMD EPYC).", "PBEsol single point, with a search for lower electronic states, in the DFT code (128 atoms): 143 s on 16 vCPUs (AMD EPYC).", "RPBE single point, with a search for lower electronic states, in the DFT code (128 atoms): 108 s on 16 vCPUs (AMD EPYC)."]}